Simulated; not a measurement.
{"formula": "LiGdNiPb", "space_group": "F-43m", "property": "Mössbauer parameters", "of": {"nucleus": "155Gd"}, "method": {"name": "r²SCAN", "program": "dft", "known_error": "In our tests its isomer shifts missed 17 measured ones by 0.02 mm/s on average, of a range of 0.7."}, "notes": ["The parameters are for atoms at rest. Velocities are for the γ ray of 86.5 keV. The coupling is eQVzz, for the ground level's tabulated quadrupole moment Q of +1270 mb (Stone, IAEA, INDC(NDS)-0833, 2021).", "The isomer shift is against a source in SmPd₃, from the density at the nucleus by a straight line that is fitted to the measured shifts of 17 sites. Thirteen of those sites are in closely related silicides, and none is in an oxide. In our tests on three metals, Vzz was 0.4 to 1.6 times the measured one.", "Spin–orbit coupling is left out, which can move the gradients at and beside Gd and Pb. In our tests it moved some heavy elements' by next to nothing, and Bi's in Bi₂Se₃ by over half.", "The gradients are those of the magnetic state, whose order, uneven filling of the orbitals or slight distortion can give a site a gradient or an asymmetry that the structure's symmetry forbids.", "The remaining notes are on the crystal's structure and ground state.", "Without spin–orbit coupling, the gap in r²SCAN of a compound of Pb, Bi or Po can be far wider than the real one, as it is in PbTe and Bi₂Te₃.", "r²SCAN can choose the wrong magnetic order, or give one to a crystal that really has none."], "structure": {"cell": {"a": 6.645}, "sites": [["Li", "4a", 0, 0, 0], ["Gd", "4c", 0.25, 0.25, 0.25], ["Ni", "4b", 0.5, 0.5, 0.5], ["Pb", "4d", 0.75, 0.75, 0.75]], "relaxed_in": "r²SCAN", "starting_structure": "a calculated one from the Alexandria database"}, "values": {"sites": {"Gd": {"isomer_shift_mm_per_s": 0.39, "quadrupole_coupling_mm_per_s": -0.06, "Vzz_1e21_V_per_m2": -0.141, "asymmetry": 0, "Vzz_axis": "along ⟨111⟩ (along its bonds to Li and Ni)"}}}, "ground_state": {"method": "r²SCAN", "program": "dft", "energy_above_hull_meV_per_atom": 73, "magnetic_order": "antiferromagnetic"}, "notes_on_the_results": {"notes": ["No hyperfine field is given, since in our tests at Eu and Gd its contact part was 3 to 8 times the whole measured field.", "The structure's symmetry would allow no gradient at Gd, but the magnetic order, or a distortion too slight to be shown, breaks that symmetry."]}, "run_times": {"this_property": ["r²SCAN single point with electric field gradients (8 atoms, 256 k-points, spin-polarised): 58 s on 4 vCPUs (Intel Xeon)."]}}